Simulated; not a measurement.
{"formula": "K2MnCl6", "space_group": "Fm-3m", "property": "lattice thermal conductivity", "of": {"temperature_K": 300}, "method": {"name": "the phonons' Boltzmann equation with three-phonon, four-phonon and isotope scattering but none by spins, and wave-like tunnelling between branches, on forces from r²SCAN+U", "program": "The DFT code, phono3py 4.13 and FourPhonon 1.3, with our own scripts for the force constants", "known_error": "In our tests near 300 K, some in PBEsol, crystals that were too anharmonic for this method or had imaginary modes came out at 0.3 to 4 times the measured value."}, "notes": ["Wavevectors q are in the reciprocal axes of the conventional cell.", "The remaining notes are on the crystal's structure and ground state.", "In our tests on five chlorides and bromides, the gap in r²SCAN with a U was up to 1.5 eV too narrow.", "r²SCAN+U can choose the wrong magnetic order, or give one to a crystal that really has none."], "caution": "Some of these results are doubtful; see the notes after them.", "structure": {"cell": {"a": 9.711}, "sites": [["K", "8c", 0.25, 0.25, 0.25], ["Mn", "4a", 0, 0, 0], ["Cl", "24e", 0.2359, 0, 0]], "relaxed_in": "r²SCAN+U (U = 1.7 eV on Mn)", "starting_structure": "a measured one from the Crystallography Open Database"}, "values": {"conductivity_W_per_m_K": null}, "ground_state": {"method": "r²SCAN+U", "program": "dft", "energy_above_hull_meV_per_atom": 0, "magnetic_order": "antiferromagnetic"}, "notes_on_the_results": {"notes": ["The conductivity isn't settled, since at 300 K the calculated widths of its phonons are on average 21.9% of their frequencies, counting none as over 100%, and we trust this perturbation theory only up to 8%. Without four-phonon scattering, whose calculated rates are unsure once they are so high, the mean width would be 10.6%. The fitted force constants give no imaginary phonon.", "The solution itself came to 0.34 W/(m K), as a mean over directions. That and the figures below may be far off, and count as no values. In our tests, crystals that were too anharmonic mostly came out at 0.4 to 0.9 times their measured conductivities, but CuI at 4 times. The force constants were fitted to the forces in 28 randomly displaced supercells, with Born charges found by perturbation theory with PBEsol+U, on the crystal as relaxed in that, with a U of 3.9 eV on Mn.", "The forces are those of the antiferromagnetic state that was calculated, at 0 K. Its spins then have less symmetry than the crystal, so the fit averages the force constants over their domains, and misses the harmonic forces by 1.0%. Heat that the spins carry is left out, and so is their scattering of phonons. That scattering would lower the lattice's part, above all where the spins are disordered. In our test at 300 K, MnF₂, MnO and MnTe, and NiO and Fe₂O₃ with a U, came out at 0.7 to 1.4 times their measured conductivities, but Cr₂O₃ at 3.4 times.", "The heat capacity is 1.53 MJ/(m³ K). In displacements as large as classical thermal motion's, the cubic forces are 21% of the harmonic ones. The strongest bonds set that figure, which says little of a loosely held atom. Over all the modes, most of which carry little heat, the phonons' widths are on average 21.9% of their frequencies, and would be 10.6% without four-phonon scattering. Four-phonon collisions make 45% of the scattering of those that carry the heat.", "Half of the heat is carried by phonons below 41 cm⁻¹, and nine tenths below 243, in a spectrum that reaches 374 and whose widest gap runs from 296 to 340. Half is carried by free paths of over 1.8 nm, in modes that hold 2.0% of the heat capacity. Half is carried by phonons that are faster than 1.7 km/s, and half by those that live longer than 1.00 ps. These medians follow whichever modes still carry the heat, so more scattering can raise them.", "By frequency, in steps of 50 cm⁻¹ from zero, the shares of the heat are 61, 23, 1, 4, 2, 1, 2 and 6%. By branch, counted from the lowest at each wavevector, the first 6 carry 23, 21, 11, 3, 4 and 21%, and the other 21 together 17%.", "These are the 8 modes with the largest shares of the heat on this mesh of 1,331 wavevectors, each with its number of equivalent wavevectors, its frequency, speed and lifetime, and their joint share: branch 2 at q = (1/11, 1/11, 1/11), ×8, 10 cm⁻¹, 1.8 km/s, 12 ps, 4.1%; branch 1 at q = (1/11, 1/11, 1/11), ×8, 10 cm⁻¹, 1.8 km/s, 12 ps, 4.1%; branch 1 at q = (3/11, 1/11, 1/11), ×24, 20 cm⁻¹, 2.0 km/s, 3.9 ps, 3.5%; branch 1 at q = (2/11, 2/11, 0), ×12, 15 cm⁻¹, 1.6 km/s, 9.8 ps, 3.0%; branch 6 at q = (3/11, 3/11, 1/11), ×24, 45 cm⁻¹, 2.9 km/s, 1.3 ps, 2.2%; branch 2 at q = (2/11, 0, 0), ×6, 13 cm⁻¹, 2.1 km/s, 6.3 ps, 2.0%; branch 1 at q = (2/11, 0, 0), ×6, 13 cm⁻¹, 2.1 km/s, 6.3 ps, 2.0%; branch 3 at q = (1/11, 1/11, 1/11), ×8, 19 cm⁻¹, 3.5 km/s, 1.6 ps, 2.0%. The modes nearest Γ also stand for the longer waves that the mesh misses, so their shares, and those of the lowest frequencies, depend on the mesh. The four-phonon rates are sampled at random, so the lifetime and share of a mode that is scattered mostly that way can be far off.", "It would be 80% higher without four-phonon scattering, 1% higher with one isotope of each element, and 1% lower by relaxation times, which treat every collision as resisting the flow. Tunnelling between modes gives 44% of it, or 0.15 W/(m K), which is left out of the shares of the heat above. Our own correction for the longest sound waves, which phono3py's mesh samples poorly, gives 5% of the conductivity. In grains of 100 nm, whose walls scatter every phonon, it is 0.33 W/(m K), or 97% as much. That includes 0.15 W/(m K) of tunnelling, which was calculated again with the walls' scattering added to the modes' widths. Of the heat in those grains, tunnelling aside, half is carried below 44 cm⁻¹ and nine tenths below 245, and the lowest three branches carry 53%. Tunnelling isn't calculated again for the mean values without four-phonon scattering and with one isotope of each element, but is held at 0.15 W/(m K).", "By the fitted force constants, the lowest optical mode at Γ is 22 cm⁻¹, with 100% of its kinetic energy on Cl; and the lowest mode of the waves that double the cell, at X, is 23 cm⁻¹, moving the atoms mostly across the wavevector, with 100% of its kinetic energy on Cl. Under 40 cm⁻¹ the fit can be off by tens of cm⁻¹, and can hide a weak instability. A mode can be low because its atoms are heavy, so these shares needn't show which atom is held most loosely.", "At 300 K its phonons are strongly damped. Heat then also shifts their frequencies, which is left out, and can change the value by a third or more.", "In its harmonic spectrum, by frozen waves, a mode at Γ or on the zone's boundary is too soft, beside the calculation's noise, to be sure of its frequency or that it's real."]}, "run_times": {"this_property": ["Drawing of randomly displaced supercells: 1 s on 4 vCPUs (Intel Xeon).", "r²SCAN+U single point, 32 runs (spin-polarised): from 22 s (72 atoms, 4 k-points) to 2.4 min (90 atoms, 12 k-points) on 16 vCPUs, summing to 26 min.", "PBEsol+U single point, 3 runs (18 atoms, spin-polarised): from 16 s (36 k-points) to 28 s (128 k-points) on 4 vCPUs (AMD EPYC), summing to 65 s.", "PBEsol+U relaxation (18 atoms, 36 k-points, spin-polarised, 5 steps): 9 s on 16 vCPUs (AMD EPYC).", "PBEsol+U single point with band energies (18 atoms, 96 k-points, bands at 39 k-points, spin-polarised): 12 s on 16 vCPUs (AMD EPYC).", "PBEsol+U single point with band energies (18 atoms, 96 k-points, bands at 6 k-points, spin-polarised): 26 s on 4 vCPUs (AMD EPYC).", "PBEsol+U DFPT permittivity and Born charges with their ground state (18 atoms, 96 k-points, 384-point k-mesh for the field's response in a reduced basis, spin-polarised): 3.6 min on 16 vCPUs (AMD EPYC).", "phono3py and FourPhonon, phonon Boltzmann transport with three-phonon scattering and randomly sampled four-phonon processes, after a fit of force constants to given forces (9 atoms, 1,331 three-phonon q-points): 70 s on 16 vCPUs (AMD EPYC).", "Together these used 8.3 vCPU-hours."]}}